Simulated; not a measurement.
{"material": "amorphous SiO₂/largely crystalline HfO₂ with an oxide layer of 75% Ta and 25% Ba", "family": "dipole layers between amorphous silica and largely crystalline hafnia", "design": {"dopant": "Ta", "codopant": "Ba", "share": 25}, "added_cations_1e14_per_cm2": {"Ba": 1.81, "Ta": 5.44}, "method": "Learned potentials made this structure. NEP89 quenched the two films, and PET-MAD relaxed them, and then, with every mass set to 25 u, melted the middle of the stack at 5000 K, held it at 3200 K for 4.5 ps, cooled it to 1400 K in 9 ps and then to 100 K, and relaxed it. r²SCAN at 500 eV (PAW, Γ point, dipole correction) then relaxed it for up to 12 steps, towards 0.12 eV/Å. Atoms tagged 0 stayed where the potentials put them, and those tagged 2 moved as one body. The undoped stacks' and crystalline oxides' values were calculated beforehand in the DFT code, with the same PAW files. A threshold shift is the vacuum step of a blank, which is the same stack with a layer of HfO₂, less this stack's.", "check_against_measurements": "This method missed its check: for six elements, differences between mean shifts were 0.32 V off, where 0.25 was allowed and predicting no change gives 0.44. That supports a large change's direction, and not its size. The other quantities are unchecked. No measured shift was compared for Ba.", "limits": "There is no silicon channel, gate metal or fixed charge, and the layer was put at the interface by hand. The potentials have no explicit long-range electrostatics. PET-MAD's energies favour large dipoles more than r²SCAN's do, so it probably exaggerates differences between layers. The slab's free faces can set its gap. The melt's height is fixed by an assumed volume for each oxide, which the added thickness mostly repeats.", "note": "This is one small glass. Its step scatters from glass to glass by 0.6 to 1.2 V, depending on the layer, so only the mean of many is a prediction. A state's shares are as the DFT code divides it among the atoms, and another division would give other shares.", "zero_of_the_shifts": "The blank only adds HfO₂ to HfO₂, which should shift nothing, yet its vacuum step lies 0.26 ± 0.05 V from that of the stack with no layer, for an unknown cause. So the zero of these shifts is unsure by about that much, and those from the blank were mostly more negative than the measured ones.", "threshold_shift_of_all_cells_V": {"mean": -0.51, "standard_error": 0.082, "cells": 127, "mean_from_the_stack_with_no_layer": -0.246}, "r2SCAN": {"vacuum_step_hafnia_less_silica_eV": 0.603, "slab_gap_eV": 3.868, "highest_filled_state_shares": {"O": 0.95, "Si": 0.0, "Hf": 0.04, "Ta": 0.0, "Ba": 0.0}, "lowest_empty_state_shares": {"O": 0.74, "Si": 0.21, "Hf": 0.0, "Ta": 0.01, "Ba": 0.04}, "threshold_shift_V": -2.547, "largest_force_left_eV_per_angstrom": 0.105, "dopants": {"Ba": {"effective_coordination_number": 6.16, "oxygen_bond_angstrom": 2.754, "share_of_its_oxygens_on_Si": 0.57, "share_of_its_oxygens_on_Hf": 0.21}, "Ta": {"effective_coordination_number": 4.81, "oxygen_bond_angstrom": 1.926, "share_of_its_oxygens_on_Si": 0.15, "share_of_its_oxygens_on_Hf": 0.63}}, "Si_O_Si_bridges": 45, "oxygens_on_one_Si": 6, "O_O_bonds": 0}, "structure_from_the_learned_potentials": {"cell_angstrom": [10.5, 10.5, 30.0], "elements": "O O O O O Si Si O Si Si Si Si O O O O O O Si O O O Si O Si Si O Si Si O O O O O O Si O O O O Si O O O O Si Si Si O O O Si Si Si O O O O O O O Si O O O Si O O Si Si O O Hf Hf O Hf Hf O Hf O O O O O Hf O O O O Hf O O Hf Hf Hf Hf Hf O Hf O O Hf Hf O O O O O O O O Hf O O Hf O Hf O O O O O Hf O O Hf O O O O O Hf O O O O Hf O Hf O O O Hf O Ta O O Ta O O O O Ta O Ta Ta O O O O O O Ba O O Ba Ta O O", "tags": "1110001010101101001111000100110001011100111010110101001111011100011100002121211222111211111221211111222121112222222222212111111221222111211212221111111111111111111111111", "positions_angstrom": [[7.212, 0.558, 9.807], [1.21, 8.026, 9.618], [8.102, 1.593, 14.611], [3.056, 2.138, 5.409], [9.836, 2.84, 7.702], [6.588, 8.017, 8.659], [9.484, 8.211, 11.502], [6.633, 6.939, 7.454], [2.788, 8.255, 9.411], [5.746, 5.693, 6.966], [6.918, 4.659, 13.301], [9.728, 3.36, 6.147], [9.346, 9.534, 10.552], [5.719, 2.364, 16.699], [7.892, 8.933, 8.504], [1.928, 1.27, 11.774], [4.562, 0.267, 6.576], [6.863, 2.815, 7.642], [6.666, 7.251, 11.726], [0.377, 3.643, 11.461], [8.174, 3.673, 12.918], [6.493, 7.328, 10.104], [1.737, 2.535, 6.243], [1.404, 1.349, 7.319], [3.181, 6.99, 6.822], [0.736, 6.531, 10.002], [0.522, 5.616, 8.651], [4.098, 9.515, 7.443], [8.299, 2.005, 13.089], [3.025, 7.201, 12.994], [2.936, 9.624, 8.595], [5.341, 8.984, 8.332], [10.031, 4.957, 6.273], [9.686, 1.532, 12.329], [1.696, 6.51, 6.421], [0.518, 2.071, 11.449], [3.672, 8.28, 10.718], [2.036, 7.601, 15.84], [3.284, 7.019, 8.457], [5.412, 4.876, 8.328], [3.442, 0.859, 12.226], [0.315, 1.663, 9.846], [6.779, 5.638, 11.981], [1.871, 3.975, 7.011], [5.592, 3.811, 13.537], [6.883, 3.196, 6.047], [2.258, 5.771, 12.596], [4.021, 3.478, 13.785], [3.531, 8.483, 6.32], [3.213, 4.488, 12.774], [0.426, 2.668, 5.287], [3.909, 8.362, 12.304], [5.512, 3.273, 8.442], [0.095, 1.511, 8.274], [9.733, 6.786, 10.598], [8.033, 7.961, 12.172], [1.812, 5.925, 11.026], [0.173, 8.273, 12.541], [6.562, 4.777, 5.918], [4.662, 0.821, 11.078], [7.016, 1.573, 12.13], [8.509, 10.165, 9.313], [9.449, 0.382, 8.177], [4.343, 6.039, 6.242], [8.344, 2.953, 5.439], [6.167, 1.379, 10.781], [5.85, 2.805, 9.964], [5.474, 7.993, 12.51], [0.892, 5.282, 7.113], [4.426, 1.811, 6.2], [4.299, 2.592, 7.623], [5.72, 2.302, 5.352], [7.37, 1.876, 24.283], [0.412, 2.88, 20.594], [2.117, 0.733, 24.702], [9.221, 0.412, 19.222], [3.869, 1.883, 24.283], [3.674, 6.941, 18.812], [3.102, 8.334, 17.336], [2.114, 5.986, 24.71], [0.367, 3.136, 22.704], [9.117, 8.426, 24.652], [5.673, 4.324, 21.1], [2.105, 4.284, 21.001], [3.988, 2.804, 20.589], [5.622, 0.732, 24.706], [2.266, 7.096, 20.872], [7.373, 7.489, 16.2], [9.088, 1.777, 20.733], [7.352, 2.935, 20.509], [6.91, 10.421, 16.434], [0.365, 5.662, 22.896], [3.865, 7.136, 24.28], [2.145, 0.408, 19.332], [9.118, 9.794, 23.174], [5.628, 5.639, 19.431], [7.254, 8.431, 20.54], [8.047, 3.681, 16.249], [9.301, 5.526, 19.39], [4.079, 4.346, 19.225], [9.115, 5.984, 24.713], [0.366, 1.879, 24.283], [5.618, 9.797, 23.177], [5.696, 1.849, 20.476], [5.617, 5.988, 24.71], [3.634, 9.418, 19.09], [9.209, 4.281, 21.066], [5.52, 9.46, 21.06], [7.37, 0.411, 22.885], [5.616, 3.175, 24.657], [9.118, 3.171, 24.666], [2.116, 9.8, 23.174], [2.114, 8.427, 24.646], [0.366, 8.388, 22.693], [7.368, 7.133, 24.282], [0.366, 0.414, 22.888], [9.117, 4.543, 23.191], [7.376, 3.134, 22.704], [5.613, 8.429, 24.652], [0.979, 1.991, 15.558], [3.868, 8.388, 22.694], [7.634, 9.586, 18.852], [0.345, 8.19, 20.575], [0.399, 9.576, 19.159], [9.055, 9.592, 21.004], [4.015, 3.488, 17.264], [0.473, 1.558, 18.981], [7.372, 8.383, 22.696], [3.866, 5.661, 22.897], [7.822, 1.912, 18.506], [3.87, 0.414, 22.89], [5.617, 4.549, 23.188], [2.119, 3.174, 24.658], [4.872, 8.586, 16.677], [7.388, 4.618, 19.262], [2.216, 1.732, 20.88], [0.365, 7.135, 24.28], [6.63, 7.372, 18.777], [2.115, 5.47, 19.318], [9.116, 0.728, 24.704], [8.946, 7.124, 20.557], [7.369, 5.66, 22.896], [2.114, 4.547, 23.187], [3.869, 3.136, 22.701], [7.363, 5.453, 16.46], [1.081, 5.848, 13.674], [3.402, 1.991, 18.578], [6.655, 8.761, 17.262], [2.169, 9.572, 21.062], [0.362, 4.241, 19.082], [8.923, 5.792, 17.442], [3.864, 1.931, 13.335], [3.833, 8.223, 20.625], [3.47, 9.831, 12.822], [0.575, 0.384, 16.191], [7.454, 1.789, 16.585], [9.824, 7.072, 15.196], [9.396, 0.545, 17.031], [2.433, 4.772, 17.443], [5.652, 5.124, 17.249], [3.562, 3.648, 15.297], [7.225, 5.586, 14.552], [0.418, 4.492, 15.91], [5.364, 7.014, 20.884], [0.536, 6.767, 19.098], [8.789, 4.22, 10.277], [0.711, 7.746, 14.412], [2.08, 10.194, 17.195], [0.515, 9.686, 14.785]]}, "structure_after_r2SCAN": {"cell_angstrom": [10.5, 10.5, 30.0], "elements": "O O O O O Si Si O Si Si Si Si O O O O O O Si O O O Si O Si Si O Si Si O O O O O O Si O O O O Si O O O O Si Si Si O O O Si Si Si O O O O O O O Si O O O Si O O Si Si O O Hf Hf O Hf Hf O Hf O O O O O Hf O O O O Hf O O Hf Hf Hf Hf Hf O Hf O O Hf Hf O O O O O O O O Hf O O Hf O Hf O O O O O Hf O O Hf O O O O O Hf O O O O Hf O Hf O O O Hf O Ta O O Ta O O O O Ta O Ta Ta O O O O O O Ba O O Ba Ta O O", "tags": "1110001010101101001111000100110001011100111010110101001111011100011100002121211222111211111221211111222121112222222222212111111221222111211212221111111111111111111111111", "positions_angstrom": [[7.201, 0.576, 9.766], [1.196, 8.051, 9.564], [8.147, 1.673, 14.559], [3.056, 2.138, 5.409], [9.836, 2.84, 7.702], [6.588, 8.017, 8.659], [9.476, 8.237, 11.47], [6.633, 6.939, 7.454], [2.783, 8.257, 9.411], [5.746, 5.693, 6.966], [6.912, 4.668, 13.221], [9.728, 3.36, 6.147], [9.342, 9.57, 10.537], [5.677, 2.536, 16.562], [7.892, 8.933, 8.504], [1.938, 1.162, 11.727], [4.562, 0.267, 6.576], [6.863, 2.815, 7.642], [6.68, 7.246, 11.709], [0.511, 3.611, 11.526], [8.17, 3.684, 12.826], [6.473, 7.35, 10.098], [1.737, 2.535, 6.243], [1.404, 1.349, 7.319], [3.181, 6.99, 6.822], [0.711, 6.574, 9.979], [0.522, 5.616, 8.651], [4.098, 9.515, 7.443], [8.308, 2.021, 13.034], [3.023, 7.191, 12.974], [2.936, 9.624, 8.595], [5.341, 8.984, 8.332], [10.031, 4.957, 6.273], [9.673, 1.54, 12.244], [1.696, 6.51, 6.421], [0.57, 2.038, 11.456], [3.656, 8.299, 10.72], [1.966, 7.744, 15.776], [3.284, 7.019, 8.457], [5.412, 4.876, 8.328], [3.461, 0.828, 12.213], [0.323, 1.72, 9.831], [6.815, 5.63, 11.885], [1.871, 3.975, 7.011], [5.584, 3.812, 13.408], [6.883, 3.196, 6.047], [2.227, 5.782, 12.572], [4.008, 3.517, 13.692], [3.531, 8.483, 6.32], [3.205, 4.508, 12.663], [0.426, 2.668, 5.287], [3.919, 8.343, 12.308], [5.512, 3.273, 8.442], [0.095, 1.511, 8.274], [9.697, 6.824, 10.539], [8.031, 7.99, 12.147], [1.77, 5.96, 11.001], [0.209, 8.294, 12.45], [6.562, 4.777, 5.918], [4.674, 0.778, 11.057], [7.019, 1.557, 12.102], [8.495, 10.175, 9.302], [9.449, 0.382, 8.177], [4.343, 6.039, 6.242], [8.344, 2.953, 5.439], [6.161, 1.372, 10.764], [5.824, 2.797, 9.96], [5.477, 7.954, 12.501], [0.892, 5.282, 7.113], [4.426, 1.811, 6.2], [4.299, 2.592, 7.623], [5.72, 2.302, 5.352], [7.314, 2.147, 24.137], [0.355, 3.13, 20.46], [2.061, 1.004, 24.556], [9.177, 0.636, 19.112], [3.813, 2.154, 24.136], [3.627, 7.168, 18.656], [3.069, 8.565, 17.217], [2.058, 6.257, 24.564], [0.31, 3.407, 22.558], [9.061, 8.697, 24.505], [5.625, 4.578, 20.954], [2.044, 4.542, 20.849], [3.938, 3.05, 20.475], [5.566, 1.004, 24.559], [2.215, 7.342, 20.728], [7.28, 7.623, 16.029], [9.042, 2.035, 20.601], [7.302, 3.18, 20.387], [6.854, 10.594, 16.285], [0.308, 5.933, 22.749], [3.808, 7.407, 24.134], [2.093, 0.662, 19.194], [9.061, 10.065, 23.027], [5.567, 5.865, 19.301], [7.202, 8.683, 20.393], [8.028, 3.825, 16.167], [9.251, 5.782, 19.266], [4.022, 4.576, 19.096], [9.058, 6.255, 24.567], [0.31, 2.15, 24.137], [5.562, 10.068, 23.031], [5.644, 2.103, 20.366], [5.56, 6.26, 24.563], [3.568, 9.651, 18.943], [9.154, 4.543, 20.919], [5.469, 9.704, 20.895], [7.313, 0.682, 22.739], [5.56, 3.446, 24.511], [9.062, 3.442, 24.519], [2.06, 10.071, 23.028], [2.058, 8.698, 24.5], [0.31, 8.659, 22.547], [7.311, 7.404, 24.136], [0.31, 0.686, 22.741], [9.06, 4.814, 23.044], [7.32, 3.405, 22.558], [5.557, 8.7, 24.506], [0.898, 2.076, 15.265], [3.812, 8.659, 22.548], [7.625, 9.772, 18.678], [0.305, 8.437, 20.436], [0.355, 9.807, 19.011], [8.999, 9.855, 20.856], [3.991, 3.691, 17.15], [0.421, 1.804, 18.853], [7.316, 8.654, 22.549], [3.81, 5.932, 22.751], [7.737, 2.093, 18.406], [3.814, 0.685, 22.743], [5.561, 4.82, 23.041], [2.063, 3.445, 24.511], [4.824, 8.792, 16.534], [7.338, 4.851, 19.101], [2.163, 1.984, 20.742], [0.309, 7.406, 24.133], [6.569, 7.594, 18.634], [2.058, 5.696, 19.161], [9.06, 0.999, 24.557], [8.892, 7.387, 20.411], [7.313, 5.931, 22.75], [2.058, 4.818, 23.04], [3.813, 3.407, 22.554], [7.333, 5.61, 16.36], [1.048, 5.876, 13.638], [3.372, 2.206, 18.45], [6.624, 8.931, 17.1], [2.112, 9.83, 20.913], [0.299, 4.48, 18.926], [8.89, 5.995, 17.31], [3.845, 1.958, 13.27], [3.781, 8.466, 20.49], [3.521, 9.818, 12.842], [0.493, 0.52, 16.023], [7.408, 1.953, 16.504], [9.743, 7.094, 15.075], [9.358, 0.761, 16.927], [2.386, 4.949, 17.3], [5.602, 5.295, 17.113], [3.541, 3.748, 15.185], [7.197, 5.637, 14.437], [0.334, 4.53, 15.879], [5.297, 7.249, 20.742], [0.486, 7.004, 18.969], [8.924, 4.174, 10.322], [0.65, 7.803, 14.367], [2.017, 10.412, 17.032], [0.349, 9.734, 14.692]]}, "run_times": ["melt and quench of 2 cells with the learned potential PET-MAD, 64 runs (169 atoms): 2,035 to 5,130 s each on 4 vCPUs (AMD EPYC, Intel Xeon).", "r²SCAN relaxation, 128 runs (169 atoms): 124 to 1,449 s each on 16 vCPUs (AMD EPYC, Intel Xeon).", "HSE06 single point, 4 runs (169 atoms): 440 to 736 s each on 16 vCPUs (AMD EPYC, Intel Xeon)."]}